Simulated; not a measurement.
{"formula": "Ca3Fe3N5", "space_group": "P-1", "property": "relaxed structure and formation energy", "method": {"name": "r²SCAN", "program": "dft", "known_error": "On compounds other than oxides and halides in our tests, it missed measured formation enthalpies by 0.06 eV per atom and volumes by 1.6% on average. Its competing phases and elements may have used any of our builds. Put on one zero, their energies agreed within 0.13 meV per atom in nine of ten, but about one magnetic run in fifty ended in another state."}, "notes": ["The hull is built from a list of measured and predicted phases of these elements, in the same method. Most of those were relaxed by a learned potential and then loosely by DFT, which in a few left the potential's cell as it was.", "In our tests the cohesive energies of 22 transition metals missed by 0.4 eV per atom on average, and a compound carries its elements' errors in proportion.", "A label such as Ca1 counts that element's sites, in the structure's order.", "The formation energy is relative to fcc Ca, ferromagnetic bcc Fe and N₂ molecules.", "Our list of phases has no other structure of this formula, so none was compared.", "Its gap is called direct or indirect in the zone of the magnetic cell, which is twice as large as the crystal's primitive cell and folds its bands.", "r²SCAN can choose the wrong magnetic order, or give one to a crystal that really has none."], "caution": "Some of these results are doubtful; see the notes after them.", "values": {"formation_energy_eV_per_atom": -0.728, "energy_above_hull_meV_per_atom": 0, "cohesive_energy_eV_per_atom": 4.75, "band_gap_eV": 0.82, "gap_is_direct": false, "least_direct_gap_eV": 0.9, "density_g_per_cm3": 4.07, "volume_Å3_per_atom": 13.28, "magnetic_order": "antiferromagnetic", "kind_of_order_is_decided_in_this_method": true, "net_moment_μB_per_formula_unit": 0.0, "dimensions_of_bonding": 3, "is_polar": false, "nearest_neighbours_Å": {"Fe–N": 1.86, "Ca–N": 2.33}, "neighbours": {"Ca1": "6 N at 2.35 to 2.96 Å [1 more N at 3.21 Å]", "Ca2": "6 N at 2.41 to 2.78 Å", "Ca3": "4 N at 2.33 to 2.59 Å [CaN₄, with angles of 77 to 134°; 2 more N at 3.12 to 3.15 Å]", "Fe1": "4 N at 1.90 to 1.98 Å and 2 Fe at 2.48 Å [FeN₄ tetrahedron, angles 98 to 119°]", "Fe2 and Fe3": "4 N at 1.86 to 1.98 Å and 1 Fe at 2.41 to 2.48 Å [FeN₄ tetrahedron, angles 99 to 119°]", "N1": "3 Fe (1 at 1.90, 1 at 1.97 and 1 at 1.98 Å) and 3 Ca (1 at 2.48, 1 at 2.51 and 1 at 2.82 Å)", "N2": "2 Fe at 1.86 and 1.88 Å (127° apart) and 3 Ca (1 at 2.41, 1 at 2.53 and 1 at 2.96 Å)", "N3": "2 Fe at 1.92 and 1.93 Å (78° apart) and 4 Ca at 2.35 to 2.69 Å", "N4": "2 Fe at 1.91 and 1.94 Å (80° apart) and 3 Ca (1 at 2.33, 1 at 2.40 and 1 at 2.59 Å)", "N5": "3 Fe (1 at 1.88, 1 at 1.95 and 1 at 1.98 Å) and 3 Ca (1 at 2.50, 1 at 2.68 and 1 at 2.78 Å)"}, "shortest_distances_of_other_pairs_Å": {"Ca–Fe": 2.9, "Ca–Ca": 3.21}, "lowest_mixture_of_other_formulas": [{"formula": "Ca2FeN2", "space_group": "C2/m", "share_of_atoms": 0.545, "formation_energy_eV_per_atom": -0.897, "structure_is_from": "the Materials Project"}, {"formula": "CaFe3N3", "space_group": "P2_1/m", "share_of_atoms": 0.382, "formation_energy_eV_per_atom": -0.466, "structure_is_by_analogy": true}, {"formula": "N2", "space_group": "Pa-3", "share_of_atoms": 0.073, "formation_energy_eV_per_atom": -0.016, "structure_is_from": "the Materials Project"}], "energy_above_that_mixture_meV_per_atom": -60}, "structure": {"cell": {"a": 5.647, "b": 6.917, "c": 8.356, "alpha": 107.87, "beta": 106.69, "gamma": 94.9}, "sites": [["Ca", "2i", 0.1556, 0.1637, 0.1985], ["Ca", "2i", 0.1719, 0.372, 0.8873], ["Ca", "2i", 0.3051, 0.9173, 0.6029], ["Fe", "2i", 0.1972, 0.4478, 0.5696], ["Fe", "2i", 0.3874, 0.6289, 0.291], ["Fe", "2i", 0.4073, 0.825, 0.975], ["N", "2i", 0.1099, 0.5681, 0.3793], ["N", "2i", 0.245, 0.7331, 0.1099], ["N", "2i", 0.2525, 0.027, 0.8899], ["N", "2i", 0.327, 0.1994, 0.5066], ["N", "2i", 0.4747, 0.6038, 0.7936]], "relaxed_in": "r²SCAN", "before_relaxation": {"source": "a calculated one from the Materials Project", "space_group": "P-1", "cell": {"a": 5.667, "b": 6.862, "c": 8.295, "alpha": 107.36, "beta": 107.18, "gamma": 94.64}, "sites": [["Ca", "2i", 0.1496, 0.1727, 0.1967], ["Ca", "2i", 0.1708, 0.3736, 0.8831], ["Ca", "2i", 0.3104, 0.9133, 0.6019], ["Fe", "2i", 0.2016, 0.4491, 0.57], ["Fe", "2i", 0.3815, 0.63, 0.2875], ["Fe", "2i", 0.4107, 0.8253, 0.9739], ["N", "2i", 0.1194, 0.5653, 0.3745], ["N", "2i", 0.2369, 0.7391, 0.1003], ["N", "2i", 0.2583, 0.0298, 0.8946], ["N", "2i", 0.3302, 0.1997, 0.5072], ["N", "2i", 0.4765, 0.6062, 0.7982]]}}, "notes_on_the_results": {"notes": ["DFT reaches this structure both by itself and after a learned potential has taken the relaxation's first steps. No distortion of lower symmetry was looked for, except any that an order of spins or orbitals brings, so the crystal may be unstable against one.", "Through its 6 N, Ca1 shares edges with 3 Ca and 4 Fe, and corners with 8 Ca (Ca–N–Ca 80 to 175°) and 6 Fe. Through its 6 N, Ca2 shares edges with 4 Ca and 5 Fe, and corners with 5 Ca (Ca–N–Ca 95 to 162°) and 5 Fe. Through its 4 N, Ca3 shares edges with 1 Ca and 1 Fe, and corners with 7 Ca (Ca–N–Ca 80 to 175°) and 7 Fe. Through its 4 N, Fe1 shares edges with 2 Ca and 2 Fe, and corners with 8 Ca and 3 Fe (Fe–N–Fe 115 to 165°). Through its 4 N, Fe2 shares edges with 4 Ca and 1 Fe, and corners with 4 Ca and 4 Fe (Fe–N–Fe 115 to 165°). Through its 4 N, Fe3 shares edges with 4 Ca and 1 Fe, and corners with 6 Ca and 3 Fe (Fe–N–Fe 119 to 155°).", "Without a U, the gap in r²SCAN of a compound with moments on an open d shell can be several times too narrow."]}, "run_times": {"relaxation_and_ground_state": ["The learned potential PET-OMat, first guess at the structure, which DFT may not use (22 atoms): 10 s on 4 vCPUs (Intel Xeon).", "r²SCAN single point, 159 runs: from 13 s (22 atoms, 36 k-points, spin-polarised) to 1.8 min (22 atoms, 330 k-points, spin-polarised) on 16 vCPUs (AMD EPYC), summing to 2.3 h.", "r²SCAN relaxation (22 atoms, 175 k-points, spin-polarised, 11 steps): 11 min on 16 vCPUs (AMD EPYC).", "r²SCAN relaxation, 22 runs (spin-polarised): from 56 s (22 atoms, 60 k-points, 9 steps) to 2.6 min (44 atoms, 80 k-points, 8 steps) on 16 vCPUs (AMD EPYC), summing to 37 min.", "r²SCAN single point, 2 runs (22 atoms, spin-polarised): 17 s (36 k-points) and 70 s (330 k-points) on 16 vCPUs (AMD EPYC).", "r²SCAN relaxation (22 atoms, 144 k-points, spin-polarised, 8 steps): 91 s on 16 vCPUs (AMD EPYC).", "r²SCAN single point with band energies, 3 runs (44 atoms, 80 k-points, spin-polarised): from 90 s (bands at 45 k-points) to 2.9 min (bands at 132 k-points) on 16 vCPUs (AMD EPYC), summing to 6.2 min.", "Together these used 51 vCPU-hours."]}}